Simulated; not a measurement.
{"formula": "Ca6Mg2In", "space_group": "P-3m1", "property": "orbital make-up of the electronic states", "method": {"name": "r²SCAN, with Löwdin's projections of the states", "program": "our DFT code", "known_error": "In our tests on 61 crystals, our DFT code and VASP agreed within 0.05 eV on a centre and 1 point on a share nine times in ten, but another choice of orbitals often changes a share by 10 to 60% of itself, and typically moves a centre by 0.1 eV, or by 0.3 for an early metal's d and 0.7 for a metal's p."}, "notes": ["Our DFT code projects the states on free atoms' orbitals, made orthogonal by Löwdin's method, and our own script averages over energy, so counts and shares are approximate.", "A shell's centre is the mean energy of the middle 80% of its filled states, over all its element's atoms, and its marks are the means around their 10% and 90% points. Its count includes its share of the bonds, so a formally empty shell has one too.", "Energies are from the Fermi level, and states are counted down to −17 eV. A shell may have gaps between its marks, so its centre is a mean and needn't be a level. Weight in a distant band can pull a mark far out, and the centre too.", "Densities of states are of both spins, and are converged to about 5%, except beside narrow peaks and in dips. Those at the Fermi level are averaged over about 0.1 eV, so beside a steep edge they take in its tail.", "The rest of the states lies in shells that aren't named, such as most elements' outer s, or in no orbital, as between the atoms. Most metals' empty p shells aren't projected on, so their neighbours' counts and shares take in part of that weight.", "The empty d shell of Ca is projected on for the shares, and not for the counts.", "The d shell of Ca is wide enough to take in part of the neighbours' states, so its weight at the Fermi level can be too high.", "These states are calculated without spin–orbit coupling, which would split In 5p."], "values": {"filled_shells": {"In 5s": {"electrons_per_atom": 1.7, "centre_eV": -5.21, "lower_mark_eV": -6.0, "upper_mark_eV": -2.4}, "In 5p": {"electrons_per_atom": 3.7, "centre_eV": -1.28, "lower_mark_eV": -2.9, "upper_mark_eV": -0.4}}, "states_at_the_fermi_level_per_eV_per_atom": 0.94, "mean_states_per_eV_per_atom_in_ranges_from_the_fermi_level": {"−1.5 to 0 eV": 0.67, "−0.3 to 0 eV": 0.78, "0 to 0.3 eV": 0.9, "0 to 1.5 eV": 0.89}, "shares_at_the_fermi_level_percent": {"Ca 3d": 64, "In 5p": 6, "the rest": 30}, "states_at_the_fermi_level_per_eV_per_atom_of_its_element": {"Ca 3d": 0.9, "In 5s": 0.022, "In 5p": 0.54}}, "structure": {"cell": {"a": 5.719, "c": 10.8}, "sites": [["Ca", "2c", 0, 0, 0.3], ["Ca", "2d", "1/3", "2/3", 0.0891], ["Ca", "2d", "1/3", "2/3", 0.4441], ["Mg", "2d", "1/3", "2/3", 0.7632], ["In", "1a", 0, 0, 0]], "relaxed_in": "r²SCAN", "starting_structure": "a calculated one from the Alexandria database"}, "ground_state": {"method": "r²SCAN", "program": "our DFT code", "energy_above_hull_meV_per_atom": 72, "magnetic_order": "none"}, "notes_on_the_results": {"notes": ["Within 1.5 eV of the Fermi level the density of states, per eV and atom and averaged over about 0.1 eV, is highest (1.18) at the upper end of that range. Within 1.5 eV of the Fermi level it is lowest (0.42) at the lower end of that range."]}, "run_times": {"this_property": ["Our DFT code, r²SCAN single point with density of states, 2 runs (9 atoms, 196 k-points, 1,014-point k-mesh for the density of states): 20 to 21 s each on 16 vCPUs (AMD EPYC).", "Of these, the runs added for the analysis of the shells (methods run: r²SCAN) used 5.3 vCPU-minutes.", "Of these, the runs added for the analysis of the Fermi level (methods run: r²SCAN) used 5.6 vCPU-minutes.", "A calculation may also rest on runs that weren't added for it."]}}